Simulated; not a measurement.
{"material": "NbO on ZnO(0001)", "family": "contacts to zinc oxide and gallium oxide", "design": {"semiconductor": "ZnO", "face": "(0001)", "contact": "NbO"}, "name": "NbO on ZnO(0001)", "semiconductor": "ZnO", "semiconductor_face": "(0001)", "contact": "NbO", "contact_structure": "relaxed from COD 1010410", "contact_space_group": "Pm-3m", "spin": "none, so any magnetic order is left out", "terminating_element": null, "segregated_element": null, "method": "Periodic cells of alternating semiconductor and contact, each with two interfaces and its own orientation of the contact, which takes the strain. The learned potential PET-MAD chose each cell's endings and arrangement. Our DFT code then relaxed all but the semiconductor's middle in r²SCAN (PAW, 480 eV). A barrier joins r²SCAN's Fermi level to the bulk's HSE06 band edges through the electrostatic potential in that middle, with spin–orbit coupling in the valence edge. It is the named face's, and the interface energy is the mean of that face's and the opposite one's. The interface energy is against the bulk semiconductor and the strained contact, whose strain energy is the learned potential's, at the chemical potentials given, which are in the middle of any range that is left free, and against the pure element for any added atoms. That with no reservoir has each cell at the potentials that favour it least, of those that the two crystals allow. A relaxation has settled once its forces are under 0.12 eV/Å and the next step promises under 0.03 eV, or once they are under 0.35 eV/Å and two steps have gained under 0.03 eV.", "check_against_measurements": {"summary": "This method failed its comparison with measurements on such contacts. Against published electron barriers of 28 contacts on ZnO and β-Ga₂O₃, it was 0.57 eV off (root mean square), and 0.28 eV too low on average. The difference between two contacts was 0.75 eV off, which is worse than the 0.25 eV of predicting none, as it makes barriers vary with the metal far more than measured ones do. Compounds and interface energies are unchecked. That comparison came before the search was made to favour stoichiometric faces, and a rerun of most of its cases was still worse than predicting none. The calculated gaps of ZnO and β-Ga₂O₃ are only 2.50 and 4.19 eV, against a measured 3.35 (as quoted in Allen's thesis, University of Canterbury, 2008) and 4.88 (as quoted by Mock et al., Physical Review B 96, 245205, 2017), so hole barriers are probably too low. So these values are this method's, and aren't known to be a real contact's.", "properties": {}}, "notes": ["on this polar face the barrier is rough, as the potential's slope in the semiconductor's middle is followed in a straight line to the face", "every interface is clean and at 0 K; the search lets the outer 3 to 4 Å of each crystal mix, which for a reactive metal can take up most or all of the contact, as that may be only 11 Å thick", "the search is short and can miss the lowest arrangement, and the barriers have no image lowering or band bending", "the k-mesh is shifted to leave out the zone's centre, so states at a band's very edge aren't sampled; a negative barrier means that the Fermi level lies in the band, and its size is rough", "VASP supplied the band edges' small steps from the k-mesh to the true extrema, and the spin–orbit shift", "the search could add or remove outer atoms, so the element that meets the contact needn't be the one that usually ends this face"], "caution": "Some of these results are doubtful; see the notes after them.", "electron_barrier_eV": -0.17, "hole_barrier_eV": 2.67, "hse06_band_gap_eV": 2.5, "interface_energy_J_per_m2": -3.98, "interface_energy_with_no_reservoir_J_per_m2": -0.13, "values_are": "means over the cells", "cells_without_a_result": 0, "barrier_standard_error_eV": 0.27, "barrier_standard_error_is": "from the 0.27 eV by which such a contact's cells usually scatter", "chemical_potentials_against_the_elements_eV": {"Zn": -1.64, "O": -1.64, "Nb": -2.8}, "cells": [{"contact_face": "(111)", "contact_strains_percent": [-5.9, -5.9], "area_angstrom2": 27.3, "formula": "Nb14O46Zn24", "electron_barrier_eV": -0.17, "hole_barrier_eV": 2.67, "interface_energy_J_per_m2": -3.98, "rough_electron_barrier_at_the_opposite_face_eV": -0.35, "k_mesh": [6, 6, 1], "largest_force_eV_per_angstrom": 0.079, "relaxation_settled": true, "thickest_mixed_layer_angstrom": 1.9, "contact_atoms": 31, "contact_atoms_over_3.6_angstrom_from_the_semiconductors": 9, "structure_from_the_learned_potential": {"lattice_angstrom": [[0.0, 5.61, 0.0], [-4.858, -2.805, 0.0], [-2.343, -1.888, 35.925]], "species": ["O", "O", "O", "O", "Nb", "Nb", "O", "O", "O", "O", "Nb", "O", "O", "O", "Zn", "Zn", "Zn", "O", "O", "O", "Zn", "Zn", "Zn", "O", "O", "O", "Zn", "Zn", "Zn", "O", "O", "O", "Zn", "Zn", "Zn", "O", "O", "O", "Zn", "Zn", "Zn", "O", "O", "O", "Zn", "Zn", "Zn", "O", "O", "O", "Zn", "Zn", "Zn", "O", "Zn", "O", "Zn", "Zn", "O", "O", "O", "O", "Nb", "O", "Nb", "O", "O", "O", "O", "Nb", "Nb", "Nb", "O", "O", "O", "Nb", "Nb", "Nb", "O", "O", "O", "Nb", "Nb", "Nb"], "cartesian_positions_angstrom": [[0.573, 0.923, -15.726], [-1.852, -0.576, -15.465], [-1.925, 2.209, -15.656], [0.494, 3.685, -15.477], [-2.651, 0.941, -14.151], [-1.266, -2.259, -14.044], [-2.16, -0.73, -12.996], [-0.813, 1.399, -13.359], [-3.177, 2.761, -13.348], [0.514, 3.33, -13.027], [0.857, 1.428, -12.338], [-1.634, 2.808, -10.754], [0.115, 0.206, -10.914], [-3.371, -0.195, -10.703], [-3.216, 1.79, -10.258], [-1.551, -0.929, -10.267], [-5.064, -0.838, -9.825], [-3.246, 1.848, -8.258], [-1.583, 4.695, -8.26], [-0.01, 1.865, -7.967], [-3.179, 0.01, -7.514], [-1.693, 2.849, -7.503], [0.019, 5.548, -7.484], [-3.227, 0.004, -5.557], [0.004, -0.01, -5.537], [-1.636, 2.816, -5.552], [-0.002, 1.875, -4.915], [-1.621, 4.677, -4.883], [-3.237, 1.864, -4.884], [0.0, 1.87, -2.929], [-1.619, 4.675, -2.929], [-3.239, 1.87, -2.929], [-3.239, 0.0, -2.296], [0.0, 0.0, -2.296], [-1.619, 2.805, -2.296], [-3.239, 0.0, -0.316], [0.0, 0.0, -0.316], [-1.619, 2.805, -0.316], [0.0, 1.87, 0.316], [-1.619, 4.675, 0.316], [-3.239, 1.87, 0.316], [0.0, 1.87, 2.296], [-1.619, 4.675, 2.296], [-3.239, 1.87, 2.296], [-3.239, 0.0, 2.929], [0.0, 0.0, 2.929], [-1.619, 2.805, 2.929], [-3.247, 0.026, 4.929], [0.016, -0.004, 4.933], [-1.629, 2.782, 4.923], [0.004, 1.871, 5.494], [-1.628, 4.666, 5.444], [-3.236, 1.876, 5.583], [-1.647, -0.972, 7.419], [-3.225, -0.058, 8.09], [0.019, 1.861, 7.514], [-0.096, 0.012, 8.035], [-1.541, 2.832, 8.113], [-3.234, 1.898, 7.636], [-0.211, 4.798, 9.906], [-1.493, 2.772, 10.143], [-2.469, 0.423, 9.914], [-3.281, 2.038, 10.5], [-3.528, -1.669, 10.315], [-1.84, 4.519, 11.119], [-3.385, 1.843, 12.378], [-0.988, 0.392, 12.505], [-0.99, 3.344, 12.6], [-3.251, -0.936, 12.666], [-4.26, 3.322, 13.776], [-1.672, 1.827, 13.772], [-4.244, 0.366, 13.809], [-0.155, 4.652, 15.09], [-2.598, 3.215, 15.092], [-2.582, 0.452, 15.098], [-0.944, 3.192, 16.309], [-3.443, -0.973, 16.312], [-0.941, 0.475, 16.323], [-1.778, 1.851, 17.671], [-4.186, 0.467, 17.623], [-4.195, 3.247, 17.677], [-2.575, 0.426, 18.96], [-0.163, 4.644, 18.962], [-2.594, 3.221, 19.014]]}, "structure_relaxed_in_r2scan": {"lattice_angstrom": [[0.0, 5.61, 0.0], [-4.858, -2.805, 0.0], [-2.345, -1.863, 35.95]], "species": ["O", "O", "O", "O", "Nb", "Nb", "O", "O", "O", "O", "Nb", "O", "O", "O", "Zn", "Zn", "Zn", "O", "O", "O", "Zn", "Zn", "Zn", "O", "O", "O", "Zn", "Zn", "Zn", "O", "O", "O", "Zn", "Zn", "Zn", "O", "O", "O", "Zn", "Zn", "Zn", "O", "O", "O", "Zn", "Zn", "Zn", "O", "O", "O", "Zn", "Zn", "Zn", "O", "Zn", "O", "Zn", "Zn", "O", "O", "O", "O", "Nb", "O", "Nb", "O", "O", "O", "O", "Nb", "Nb", "Nb", "O", "O", "O", "Nb", "Nb", "Nb", "O", "O", "O", "Nb", "Nb", "Nb"], "cartesian_positions_angstrom": [[0.565, 0.869, -15.768], [-1.87, -0.624, -15.512], [-1.948, 2.13, -15.716], [0.524, 3.636, -15.557], [-2.679, 0.898, -14.218], [-1.348, -2.38, -14.036], [-2.212, -0.784, -13.051], [-0.847, 1.318, -13.334], [-3.199, 2.688, -13.276], [0.465, 3.276, -13.092], [0.833, 1.418, -12.359], [-1.621, 2.807, -10.738], [0.111, 0.21, -10.882], [-3.371, -0.196, -10.747], [-3.212, 1.795, -10.274], [-1.545, -0.921, -10.279], [-5.04, -0.837, -9.814], [-3.247, 1.847, -8.263], [-1.589, 4.7, -8.264], [-0.005, 1.868, -7.952], [-3.175, 0.017, -7.513], [-1.694, 2.853, -7.516], [0.02, 5.548, -7.494], [-3.226, 0.007, -5.548], [0.003, -0.011, -5.535], [-1.637, 2.818, -5.554], [-0.004, 1.877, -4.924], [-1.62, 4.678, -4.888], [-3.236, 1.869, -4.888], [0.0, 1.87, -2.929], [-1.619, 4.675, -2.929], [-3.239, 1.87, -2.929], [-3.239, 0.0, -2.296], [0.0, 0.0, -2.296], [-1.619, 2.805, -2.296], [-3.239, 0.0, -0.316], [0.0, 0.0, -0.316], [-1.619, 2.805, -0.316], [0.0, 1.87, 0.316], [-1.619, 4.675, 0.316], [-3.239, 1.87, 0.316], [0.0, 1.87, 2.296], [-1.619, 4.675, 2.296], [-3.239, 1.87, 2.296], [-3.239, 0.0, 2.929], [0.0, 0.0, 2.929], [-1.619, 2.805, 2.929], [-3.245, 0.025, 4.908], [0.017, -0.007, 4.916], [-1.631, 2.788, 4.914], [0.008, 1.871, 5.499], [-1.628, 4.674, 5.475], [-3.238, 1.87, 5.604], [-1.641, -0.946, 7.439], [-3.24, -0.081, 8.198], [0.02, 1.862, 7.489], [-0.076, 0.024, 8.088], [-1.543, 2.834, 8.098], [-3.236, 1.878, 7.618], [-0.175, 4.865, 9.963], [-1.423, 2.796, 10.102], [-2.453, 0.496, 9.971], [-3.223, 2.129, 10.556], [-3.467, -1.602, 10.087], [-1.822, 4.527, 11.061], [-3.402, 1.819, 12.428], [-0.995, 0.38, 12.543], [-1.006, 3.334, 12.635], [-3.28, -0.963, 12.645], [-4.265, 3.3, 13.774], [-1.684, 1.811, 13.774], [-4.245, 0.352, 13.792], [-0.117, 4.634, 15.135], [-2.62, 3.17, 15.14], [-2.603, 0.461, 15.137], [-0.99, 3.249, 16.374], [-3.368, -0.989, 16.374], [-0.987, 0.387, 16.388], [-1.787, 1.835, 17.645], [-4.198, 0.435, 17.609], [-4.198, 3.234, 17.654], [-2.585, 0.412, 18.927], [-0.169, 4.623, 18.925], [-2.613, 3.179, 18.991]]}}], "notes_on_the_results": {"notes": ["at electron barriers under 0.37 eV the Fermi level is inside r²SCAN's own conduction band, whose electrons may hold the barrier up", "in its cell the two crystals have mixed, so the interface isn't abrupt: the barrier there is that of the mixed layer found, and not of the contact's own crystal and face, and the interface energy includes the heat of that reaction, as far as this thin cell and short search let it go", "the search could add or remove atoms at the chemical potentials given, as if from a reservoir, and the interface energy includes what that gained; had the two crystals been their only source, with pure elements left over, the same cells would give −0.13 J/m², or less if those elements reacted in turn"]}, "run_times": ["structure search with the learned potential PET-MAD, 2 runs (84 to 234 atoms): 381 to 854 s each on 16 vCPUs (AMD EPYC).", "r²SCAN relaxation in our DFT code (84 atoms): 259 s on 16 vCPUs (Intel Xeon).", "r²SCAN single point in our DFT code (84 atoms): 235 s on 16 vCPUs (Intel Xeon)."]}